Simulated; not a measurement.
{"material": "amorphous Ge₃₈Sb₂₂Te₄₀", "nominal_atomic_percent": {"Ge": 38.0, "Sb": 22.0, "Te": 40.0}, "how_its_cells_were_made": "A learned potential (a NEP) cooled 6 melts of about 100 atoms (starting temperature 1200 K) at 0.7 to 2.1 K/ps, under 0.3 GPa, and another, PET-MAD, annealed them. VASP, in r²SCAN+rVV10 without spin, then relaxed each glass's atoms and volume at 0 K. The melts were cooled under a load, which was chosen to bring six trial glasses near their measured densities. So fast a quench leaves more disorder than a real glass has, and the composition may really crystallise or unmix.", "cell": "Number 5 of 6. One cell's values scatter about the glass's.", "atoms_in_the_cell": {"Ge": 38, "Sb": 22, "Te": 40}, "structure": {"method": "A learned potential's quench, last relaxed in r²SCAN+rVV10 by our DFT code.", "cubic_cell_side_angstrom": 14.488, "positions_angstrom": {"Ge": [[11.55, 12.57, 11.84], [12.94, 0.05, 1.44], [13.52, 9.43, 13.03], [5.71, 6.35, 11.84], [4.22, 4.72, 13.11], [0.42, 2.95, 2.01], [3.34, 14.27, 6.85], [12.01, 11.58, 7.65], [2.6, 8.2, 12.44], [2.0, 4.0, 3.67], [4.38, 0.86, 12.88], [2.28, 6.18, 2.48], [1.01, 8.63, 14.26], [10.12, 8.45, 3.57], [1.08, 6.73, 8.86], [13.68, 0.75, 7.3], [6.04, 4.55, 3.22], [12.24, 13.53, 6.12], [8.05, 5.65, 11.13], [7.1, 7.7, 8.19], [11.87, 3.62, 0.44], [8.92, 13.42, 9.81], [7.24, 12.46, 14.37], [1.21, 12.71, 4.16], [12.99, 11.98, 9.86], [13.35, 3.23, 7.79], [10.44, 0.05, 12.92], [8.22, 6.59, 0.03], [7.42, 12.31, 11.81], [0.5, 6.47, 0.86], [5.45, 1.41, 4.84], [8.02, 12.44, 6.16], [10.64, 5.3, 8.55], [13.95, 9.8, 10.62], [2.74, 4.47, 5.98], [1.02, 4.49, 7.74], [1.79, 12.99, 12.23], [2.37, 12.57, 8.5]], "Sb": [[5.24, 8.72, 13.0], [1.62, 10.7, 1.37], [10.38, 10.3, 0.35], [8.58, 10.62, 3.69], [7.82, 6.48, 5.9], [13.19, 9.45, 6.56], [1.73, 8.19, 4.12], [7.51, 10.0, 1.05], [9.3, 1.81, 7.05], [6.53, 8.86, 4.69], [4.31, 1.6, 8.76], [3.99, 9.65, 2.73], [14.47, 4.24, 13.98], [13.48, 5.87, 11.71], [12.85, 6.35, 2.43], [13.1, 7.83, 9.03], [1.86, 5.86, 11.3], [12.25, 3.64, 10.23], [1.72, 1.13, 13.19], [5.55, 14.46, 0.69], [7.94, 1.77, 0.53], [3.03, 8.49, 8.2]], "Te": [[11.05, 0.69, 8.96], [1.85, 2.76, 9.58], [10.41, 7.62, 6.04], [5.11, 3.65, 6.74], [9.73, 4.85, 12.97], [6.28, 13.36, 3.8], [0.24, 13.96, 9.52], [9.66, 10.72, 12.07], [12.57, 9.12, 2.77], [1.27, 0.72, 5.44], [7.03, 14.24, 8.05], [8.35, 1.29, 12.03], [12.56, 1.52, 13.33], [9.2, 6.19, 2.51], [5.44, 2.9, 11.6], [8.18, 4.1, 8.99], [2.09, 10.13, 10.66], [4.94, 6.42, 9.27], [7.78, 2.46, 3.8], [4.14, 2.63, 2.72], [4.5, 7.17, 1.43], [12.51, 2.33, 2.97], [14.18, 5.9, 4.91], [13.25, 11.95, 13.81], [3.73, 6.93, 5.73], [3.47, 11.81, 14.05], [11.43, 7.91, 13.57], [9.54, 11.1, 8.23], [4.08, 13.67, 10.81], [9.58, 13.59, 0.78], [1.19, 10.95, 6.54], [1.27, 0.43, 1.45], [9.95, 14.25, 5.08], [8.95, 7.84, 10.05], [6.14, 10.01, 7.27], [4.28, 12.22, 5.27], [6.49, 4.44, 0.47], [13.01, 12.58, 3.78], [11.3, 3.85, 6.2], [5.83, 10.35, 10.82]]}}, "density": {"method": "The volume that VASP's r²SCAN+rVV10 gave after the learned potential's quench.", "known_error": "It was about 4% under the measured density in 32 chalcogenide glasses and films.", "g_per_cm3": 5.76}, "thermal_conductivity": {"method": "Calculated by the harmonic theory of Allen and Feldman, in r²SCAN+rVV10 without spin, by our plane-wave PAW DFT code. That relaxed the cell's atoms again at its volume, to 0.003 eV/Å, and found its force constants by perturbation theory, at 300 eV and Γ. They were interpolated to 4×4×4 wavevectors. The long-ranged forces of the Born charges are left out in this cell, where the filled and empty levels at that k-point, which may be a defect's, lie within 0.5 eV, and the levels there are smeared by 0.05 eV. A mode's diffusivity sums its couplings to the others by the heat flux, and we gave that sum's delta function a Gaussian's standard deviation of 0.32 meV, which is four spacings of the lower half of the modes. The modes have Bose–Einstein statistics, and the structure is frozen at every temperature. Anharmonicity, the long free paths of sound waves, any electrons' heat and a film's interfaces are left out.", "known_error": "It usually reads low, and it failed its check on changes. For about 35 chalcogenide glasses and films at room temperature, it gave a median of about 0.75 of the measured value, and 0.6 to 1.15 for eight in ten. Most bulk selenides read about 0.7, as did Ge₂Sb₂Te₅, the best-measured film, while one laboratory's films and two Te-rich glasses mostly read high. It followed the changes among bulk Ge–Ga–Se glasses, but among like tellurides it did worse than assuming none. Other temperatures are unchecked, and many such glasses soften or crystallise below 600 K.", "at_300_k_w_per_m_k": 0.166, "along_x_y_and_z_at_300_k_w_per_m_k": [0.149, 0.177, 0.173], "by_temperature_w_per_m_k": {"100 K": 0.154, "150 K": 0.161, "200 K": 0.164, "250 K": 0.166, "300 K": 0.166, "400 K": 0.167, "500 K": 0.168, "600 K": 0.168}}, "notes_on_the_results": {"remarks": ["1 of the 6 melts showed Bragg peaks at first, and ended amorphous only when cooled again, faster."]}, "run_times": ["r²SCAN+rVV10 relaxation, perturbation theory and Allen–Feldman sums in our DFT code (100 atoms): 1,290 s on 16 vCPUs (Intel Xeon)."]}